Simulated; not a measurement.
{"formula": "SrTiO3", "space_group": "Pm-3m", "property": "self-trapping of a carrier as a small polaron", "of": {"carrier": "electron"}, "method": {"name": "r²SCAN supercell at one k-point, searched from several distortions in PBEsol, with the carrier's self-interaction avoided by taking its energy from an orbital of the distorted, neutral cell and its forces from a run with a twentieth of it", "program": "VASP 6.6.1, with our DFT code for the permittivities", "known_error": "In 34 cases in oxides and halides, of which only three were free holes, it agreed with measurement on whether a carrier traps itself."}, "notes": ["A starting distortion around a single atom was calculated for Ti, and for no other element.", "The remaining notes are on the crystal's structure and ground state.", "The gap in r²SCAN is typically 20 to 30% too narrow, by our tests."], "caution": "Some of these results are doubtful; see the notes after them.", "structure": {"cell": {"a": 3.907}, "sites": [["Sr", "1a", 0, 0, 0], ["Ti", "1b", 0.5, 0.5, 0.5], ["O", "3c", 0, 0.5, 0.5]], "relaxed_in": "r²SCAN", "starting_structure": "a measured one from the Crystallography Open Database"}, "values": {"trapping_energy_eV": 0.0}, "ground_state": {"method": "r²SCAN", "program": "our DFT code", "energy_above_hull_meV_per_atom": 0, "magnetic_order": "none"}, "notes_on_the_results": {"notes": ["The perfect crystal gains by a distortion that a defect or a carrier set off in another calculation, so it is probably unstable at 0 K, and these numbers are for the undistorted form.", "The supercell has 60 atoms, and its images lie 9.6 Å apart. In that cell, at one mean-value k-point, away from Γ, VASP relaxed two starting distortions with PBEsol, in which none bound the electron, and then the likeliest of them with r²SCAN. In r²SCAN, at that k-point, the undistorted cell's lowest empty orbital is 93% on Ti and 6% on O, counting only what lies within spheres about the atoms, which would miss much of it if it is s-like.", "No self-trapped electron was found. From the likeliest starting structure it spread too far to count as localised in both functionals, even when the forces that it exerts on the atoms were artificially increased. So the trapping energy is given as 0. A large polaron, wider than the cell, isn't ruled out."]}, "run_times": {"this_property": ["Our DFT code, r²SCAN single point (5 atoms, 128 k-points): 6 s on 4 vCPUs (Intel Xeon Platinum 8259CL).", "Our DFT code, r²SCAN DFPT Γ-point phonons, permittivity and Born charges with their ground state (5 atoms, 256 k-points, 256-point k-mesh for the density and further k-points of its own for the field's response): 16 s on 4 vCPUs (Intel Xeon 6975P-C).", "pydefect, finite-size charge corrections, 2 runs: 3 s each on 4 vCPUs (AMD EPYC)."]}}